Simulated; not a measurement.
{"formula": "TmPaN2Se", "space_group": "I4mm", "property": "refractive index and optical absorption", "method": {"name": "r²SCAN by independent particles, moved to HSE06's gap, without excitons, local fields, phonons or spin–orbit coupling", "program": "our DFT code", "known_error": "We have no test with 4f electrons held in the core, and in our tests on 54 other crystals with direct gaps over 1.2 eV, it missed the refractive index measured below the gap by 3% on average."}, "notes": ["The onsets share the error of HSE06's gap. In our three tests on gaps that end in an empty f level, HSE06 without spin–orbit coupling lay 0 to 1.1 eV above the measured optical gap.", "The remaining notes are on the crystal's structure and ground state.", "Few compounds of Pa have been made, so a missing competing phase is likelier than usual.", "Tm is calculated as trivalent, with its 4f electrons held in the core, so their moment and levels are left out. Its PAW file is pslibrary's, regenerated with an added f projector that was set by agreement with VASP.", "Tm's empty 4f level may really lie below the conduction band, and narrow the gap.", "The gap in r²SCAN is typically 20 to 30% too narrow, by our tests.", "With spin–orbit coupling a gap in r²SCAN is usually too narrow, so it needn't be nearer the real one than the gap without.", "The ground state's values with spin–orbit coupling are our DFT code's without it, plus the changes that VASP finds in r²SCAN, since our DFT code can't add it with our PAW files that hold 4f electrons in the core."], "caution": "Some of these results are doubtful; see the notes after them.", "values": {"refractive_index_at_long_wavelengths": 2.88, "electronic_permittivity": 8.3, "refractive_index_at_589_nm": 3.18, "refractive_index_at_589_nm_by_polarisation": {"across c": 3.31, "along c": 2.91}, "birefringence_at_long_wavelengths": 0.292, "birefringence_at_589_nm": 0.396, "abbe_number": null, "onset_of_direct_absorption_at_1_per_μm_eV": 2.68, "onset_above_band_gap_eV": 0.13, "onset_of_direct_absorption_at_10_per_μm_eV": 2.94, "direct_absorption_at_589_nm_per_μm": 0, "efficiency_of_an_ideal_solar_cell_0.5_μm_thick_by_direct_absorption_percent": 8.6}, "structure": {"cell": {"a": 3.866, "c": 12.031}, "sites": [["Tm", "2a", 0, 0, 0], ["Pa", "2a", 0, 0, 0.3222], ["N", "4b", 0, 0.5, 0.4045], ["Se", "2a", 0, 0, 0.6588]], "relaxed_in": "r²SCAN", "starting_structure": "a calculated one from the Alexandria database"}, "ground_state": {"method": "r²SCAN", "program": "our DFT code", "energy_above_hull_meV_per_atom": 1, "magnetic_order_without_4f_moments": "none"}, "notes_on_the_results": {"notes": ["Every transition is moved up by 0.59 eV, which makes the least direct gap 2.68 eV, as in HSE06. The band gap in HSE06 is 2.55 eV, and without phonons nothing is absorbed between the two.", "The transition across r²SCAN's least direct gap, at Γ, is weak: its Kane energy 2|p|²/m is 0.94 eV, as a mean over polarisations (1.4 across c and 0.00 along c). Several states lie at each end, and the Kane energy is summed over those at one end. The first transition at that point whose mean Kane energy is 1 eV or more lies 0.49 eV higher.", "Some polarisation reaches 1 per μm at 2.68 eV, and at 2.95 eV all of them do, a spread of 0.27 eV. By axis, it is first reached at 2.68 eV across c and 2.95 eV along c.", "Up to 10 eV, the mean ε₂, smoothed by 0.1 eV, has a peak of 13 at 3.8 eV.", "The mean index rises by 0.3598 from 656 to 486 nm, for an Abbe number of 6.1, which doesn't count, since the crystal absorbs at or near those wavelengths.", "Sunlight (AM1.5G) offers 5.6 mA/cm² above the band gap of 2.55 eV, of which a film 500 nm thick on a mirror, with no reflection at its front, absorbs 4.1 by direct transitions. With only the radiative loss of a perfect absorber with that gap, a film's efficiency would be 8.6%.", "If p, d or f levels of Pa form a band edge, spin–orbit coupling mixes them, which can brighten a weak or forbidden transition, though not one that parity forbids, and can shrink the spread between polarisations. The 4f electrons of Tm are held in the core, so every transition from or to them is missing, and the real crystal can absorb light below these onsets. r²SCAN misplaces the f levels of Pa, so the transitions from or to them are unreliable.", "Spin–orbit coupling, which is left out, narrows the least direct gap by an estimated 0.32 eV, and may move the onsets by as much. A solar cell's efficiency could be far from this one.", "The remaining notes are on the crystal's structure and ground state.", "The ground state's band edges weren't searched for again with spin–orbit coupling, so its gap with that may be too wide."]}, "run_times": {"this_property": ["Our DFT code, HSE06 single point with band energies (5 atoms, 147 k-points, bands at 5 k-points): 51 s on 16 vCPUs (Intel Xeon).", "Our DFT code, r²SCAN single point with independent-particle optics (5 atoms, 200 k-points, 100-point k-mesh for the optics, 61 bands, k·p interpolation between the k-points): 32 s on 4 vCPUs (Intel Xeon).", "Our DFT code, r²SCAN single point with independent-particle optics (5 atoms, 200 k-points, 1 k-point for the optics, 26 empty bands): 12 s on 4 vCPUs (Intel Xeon).", "Together these used 17 vCPU-minutes."]}}